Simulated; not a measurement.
{"material": "amorphous As₃₁Ge₂₈Se₂₅Te₁₆", "nominal_atomic_percent": {"As": 31.0, "Ge": 28.0, "Se": 25.0, "Te": 16.0}, "how_its_cells_were_made": "A learned potential (a NEP) cooled 6 melts of about 100 atoms (starting temperature 1200 K) at 0.7 K/ps, under 0.3 GPa, and another, PET-MAD, annealed them. VASP, in r²SCAN+rVV10 without spin, then relaxed each glass's atoms and volume at 0 K. The melts were cooled under a load, which was chosen to bring six trial glasses near their measured densities. So fast a quench leaves more disorder than a real glass has, and the composition may really crystallise or unmix.", "cell": "Number 2 of 6. One cell's values scatter about the glass's.", "atoms_in_the_cell": {"As": 32, "Ge": 29, "Se": 26, "Te": 16}, "structure": {"method": "A learned potential's quench, last relaxed in r²SCAN+rVV10 by our DFT code.", "cubic_cell_side_angstrom": 14.288, "positions_angstrom": {"As": [[14.05, 5.12, 2.43], [2.23, 3.12, 0.68], [2.26, 1.38, 2.49], [3.09, 2.13, 12.9], [6.62, 6.87, 8.43], [11.47, 2.06, 10.63], [2.27, 13.1, 13.1], [4.28, 5.95, 6.42], [7.72, 0.74, 10.2], [3.89, 14.28, 1.33], [3.9, 4.96, 0.66], [7.92, 12.6, 9.87], [4.83, 13.22, 3.36], [6.63, 9.21, 12.53], [4.99, 3.77, 12.93], [12.22, 6.76, 10.91], [14.19, 3.82, 0.34], [5.8, 6.57, 4.54], [12.36, 0.31, 8.97], [0.57, 5.21, 12.73], [2.73, 6.32, 13.24], [2.09, 12.97, 8.37], [5.8, 11.54, 12.45], [11.53, 7.3, 7.34], [1.69, 3.49, 11.34], [5.99, 0.9, 11.85], [3.55, 10.97, 13.33], [2.77, 1.35, 5.79], [3.64, 5.07, 11.21], [1.19, 6.85, 1.51], [10.76, 5.77, 9.15], [11.66, 13.58, 2.61]], "Ge": [[8.75, 7.06, 9.77], [9.43, 5.82, 3.24], [9.52, 7.08, 13.23], [2.77, 9.97, 11.22], [11.35, 0.72, 4.53], [9.73, 12.16, 3.05], [10.99, 8.82, 11.94], [0.77, 12.39, 0.68], [8.53, 2.92, 5.31], [7.31, 11.76, 5.68], [9.71, 0.63, 11.6], [7.09, 0.34, 13.92], [2.28, 10.57, 8.81], [6.87, 12.22, 0.31], [0.46, 6.22, 6.26], [13.85, 8.6, 0.6], [0.3, 0.93, 6.2], [12.59, 13.28, 12.57], [5.75, 9.74, 8.54], [10.71, 0.26, 6.97], [5.63, 12.24, 9.07], [5.23, 3.73, 6.82], [13.42, 10.27, 11.01], [11.73, 6.06, 2.03], [12.99, 11.71, 3.83], [3.44, 13.34, 6.41], [7.91, 7.14, 0.91], [13.42, 7.57, 8.93], [2.16, 7.42, 3.7]], "Se": [[13.34, 2.13, 4.54], [14.15, 9.92, 8.54], [5.48, 11.3, 2.08], [9.77, 2.21, 3.45], [6.16, 2.57, 4.94], [0.29, 0.08, 2.01], [3.65, 9.33, 7.35], [8.02, 13.47, 4.04], [1.03, 6.17, 8.56], [3.41, 2.51, 7.81], [0.69, 8.4, 5.33], [10.61, 12.66, 11.48], [14.0, 1.93, 8.31], [12.82, 11.74, 0.05], [2.97, 12.09, 4.45], [5.84, 13.51, 6.93], [9.33, 1.15, 13.9], [9.2, 2.05, 7.41], [9.32, 9.3, 10.21], [8.95, 5.24, 5.55], [7.8, 4.87, 1.74], [0.85, 8.77, 11.94], [11.98, 8.39, 2.18], [8.0, 5.9, 11.74], [8.57, 8.08, 3.03], [4.35, 8.36, 3.75]], "Te": [[7.26, 8.09, 6.15], [3.92, 13.88, 10.2], [5.54, 8.09, 0.35], [1.38, 10.18, 1.89], [9.13, 11.01, 0.7], [6.98, 4.25, 8.65], [9.39, 12.22, 7.55], [2.39, 4.96, 4.83], [12.9, 1.56, 12.77], [0.45, 12.75, 11.13], [5.8, 1.81, 1.39], [12.37, 5.31, 5.84], [11.06, 5.05, 14.0], [10.68, 10.56, 4.87], [13.68, 12.78, 6.26], [4.82, 8.36, 10.79]]}}, "density": {"method": "The volume that VASP's r²SCAN+rVV10 gave after the learned potential's quench.", "known_error": "It was about 4% under the measured density in 32 chalcogenide glasses and films.", "g_per_cm3": 4.89}, "thermal_conductivity": {"method": "Calculated by the harmonic theory of Allen and Feldman, in r²SCAN+rVV10 without spin, by our plane-wave PAW DFT code. That relaxed the cell's atoms again at its volume, to 0.003 eV/Å, and found its force constants by perturbation theory, at 300 eV and Γ. They were interpolated to 4×4×4 wavevectors, with the long-ranged forces of the Born charges. A mode's diffusivity sums its couplings to the others by the heat flux, and we gave that sum's delta function a Gaussian's standard deviation of 0.4 meV, which is four spacings of the lower half of the modes. The modes have Bose–Einstein statistics, and the structure is frozen at every temperature. Anharmonicity, the long free paths of sound waves, any electrons' heat and a film's interfaces are left out.", "known_error": "It usually reads low, and it failed its check on changes. For about 35 chalcogenide glasses and films at room temperature, it gave a median of about 0.75 of the measured value, and 0.6 to 1.15 for eight in ten. Most bulk selenides read about 0.7, as did Ge₂Sb₂Te₅, the best-measured film, while one laboratory's films and two Te-rich glasses mostly read high. It followed the changes among bulk Ge–Ga–Se glasses, but among like tellurides it did worse than assuming none. Other temperatures are unchecked, and many such glasses soften or crystallise below 600 K.", "at_300_k_w_per_m_k": 0.149, "along_x_y_and_z_at_300_k_w_per_m_k": [0.177, 0.109, 0.16], "by_temperature_w_per_m_k": {"100 K": 0.134, "150 K": 0.143, "200 K": 0.146, "250 K": 0.148, "300 K": 0.149, "400 K": 0.15, "500 K": 0.15, "600 K": 0.151}}, "dielectric_response": {"method": "Perturbation theory in r²SCAN+rVV10 by our DFT code, on one shifted k-point, with the ions' part from the harmonic modes at Γ. One soft mode can dominate that part in a cell.", "known_error": "These weren't checked against measurements, and defect levels in a quenched cell's gap can inflate them. In 99 chalcogenide cells the electronic constant was a median 6% above that of a method in VASP, and the static one 9%. In this cell, the program warned that the k-points may be too few for this response.", "electronic_dielectric_constant": 12.7, "static_dielectric_constant": 17.8, "mean_born_charges_e": {"As": 0.06, "Ge": 1.96, "Se": -1.63, "Te": -1.02}}, "run_times": ["r²SCAN+rVV10 relaxation, perturbation theory with a field and Allen–Feldman sums in our DFT code (103 atoms): 1,141 s on 16 vCPUs (AMD EPYC)."]}